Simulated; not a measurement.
{"formula": "Mg2B2O5", "space_group": "P2_1/c", "property": "relaxed structure and formation energy", "method": {"name": "r²SCAN", "program": "dft", "known_error": "On oxides and halides in our tests, it missed measured formation enthalpies by 0.07 eV per atom and volumes by 1% on average. Its competing phases and elements may have used any of our builds. Put on one zero, their energies agreed within 0.13 meV per atom in nine of ten, but about one magnetic run in fifty ended in another state."}, "notes": ["The hull is built from a list of measured and predicted phases of these elements, in the same method. Most of those were relaxed by a learned potential and then loosely by DFT, which in a few left the potential's cell as it was.", "A label such as Mg1 counts that element's sites, in the structure's order.", "The formation energy is relative to hcp Mg, α-rhombohedral B and O₂ molecules.", "The gap in r²SCAN is typically 20 to 30% too narrow, by our tests."], "structure": {"cell": {"a": 9.197, "b": 3.109, "c": 12.393, "beta": 104.95}, "sites": [["Mg", "4e", 0.1025, 0.2557, 0.4372], ["Mg", "4e", 0.352, 0.7316, 0.3549], ["B", "4e", 0.1682, 0.1624, 0.6902], ["B", "4e", 0.3572, 0.6886, 0.091], ["O", "4e", 0.0549, 0.2535, 0.0978], ["O", "4e", 0.178, 0.2328, 0.2978], ["O", "4e", 0.2587, 0.7543, 0.4887], ["O", "4e", 0.2977, -0.072, 0.6814], ["O", "4e", 0.4932, 0.232, 0.3875]], "relaxed_in": "r²SCAN", "before_relaxation": {"source": "a measured one from the Crystallography Open Database", "space_group": "P2_1/c", "cell": {"a": 9.36, "b": 3.12, "c": 12.1, "beta": 104.33}, "sites": [["Mg", "4e", 0.088, 0.25, 0.439], ["Mg", "4e", 0.365, 0.69, 0.353], ["B", "4e", 0.179, 0.21, 0.702], ["B", "4e", 0.354, 0.65, 0.092], ["O", "4e", 0.062, 0.2, 0.11], ["O", "4e", 0.18, 0.19, 0.313], ["O", "4e", 0.255, 0.75, 0.494], ["O", "4e", 0.301, 0, 0.685], ["O", "4e", 0.5, 0.19, 0.387]]}}, "values": {"formation_energy_eV_per_atom": -2.848, "energy_above_hull_meV_per_atom": 0, "cohesive_energy_eV_per_atom": 6.18, "band_gap_eV": 6.07, "gap_is_direct": false, "least_direct_gap_eV": 6.1, "density_g_per_cm3": 2.91, "volume_Å3_per_atom": 9.51, "magnetic_order": "none", "dimensions_of_bonding": 3, "is_polar": false, "nearest_neighbours_Å": {"B–O": 1.34, "Mg–O": 2.0}, "neighbours": {"Mg1 and Mg2": "6 O at 2.00 to 2.22 Å [MgO₆ octahedron, uneven bonds, angles 63 to 111°]", "B1 and B2": "3 O at 1.34 to 1.42 Å", "O1, O2 and O3": "1 B at 1.35 to 1.37 Å and 3 Mg at 2.02 to 2.22 Å", "O4": "2 B at 1.42 Å (134° apart) and 1 Mg at 2.14 Å", "O5": "1 B at 1.34 Å and 2 Mg at 2.00 Å"}, "shortest_distances_of_other_pairs_Å": {"Mg–Mg": 3.11}, "lowest_mixture_of_other_formulas": [{"formula": "Mg3(BO3)2", "space_group": "Pnnm", "share_of_atoms": 0.733, "formation_energy_eV_per_atom": -2.884, "structure_is_from": "the Materials Project"}, {"formula": "MgB4O7", "space_group": "Pbca", "share_of_atoms": 0.267, "formation_energy_eV_per_atom": -2.694, "structure_is_from": "the Materials Project"}], "energy_above_that_mixture_meV_per_atom": -15}, "measured": ["Measured at an unlisted temperature: a = 9.360 Å, b = 3.120 Å, c = 12.100 Å and β = 104.33° (Takéuchi, Acta Crystallographica 5, 574, 1952; COD 2310979). The relaxed volume is the same. In the measured cell, the relaxed fractional coordinates put every atom within 0.23 Å of its measured place.", "Measured: density 2.91 g/cm³ (suanite, calculated from X-ray cell).", "Measured: density 2.91 g/cm³ (suanite).", "Measured: volume 9.51 Å³/atom (293 K, diffraction).", "Measured: volume 9.51 Å³/atom (diffraction)."], "notes_on_the_results": {"notes": ["DFT reaches this structure both by itself and after a learned potential has taken the relaxation's first steps. No distortion of lower symmetry was looked for, except any that an order of spins or orbitals brings, so the crystal may be unstable against one.", "Through its 6 O, Mg1 shares edges with 6 Mg, and corners with 6 B. Through its 6 O, Mg2 shares edges with 4 Mg and 1 B, and corners with 5 B. Through its 3 O, B1 shares an edge with 1 Mg, and corners with 5 Mg and 1 B (B–O–B 134°). Through its 3 O, B2 shares corners with 6 Mg and 1 B (B–O–B 134°).", "Another structure of this formula, a measured one (COD 2003243) in space group P-1, lies 2 meV per atom below the crystal, which counts as a tie, and has nearly the same volume.", "No moments survive from a start with parallel spins.", "The band gap is indirect, from a point near k = (0.4, 0.15, 0.32) to Γ. The least direct gap lies at Γ. Here k is in the reciprocal axes of the conventional cell."]}, "run_times": {"relaxation_and_ground_state": ["The learned potential PET-MAD, first guess at the structure, which DFT may not use (36 atoms): 17 s on 4 vCPUs (AMD EPYC).", "r²SCAN single point, 3 runs (36 atoms): from 23 s (120 k-points) to 34 s (30 k-points, spin-polarised) on 4 vCPUs (Intel Xeon), summing to 87 s.", "r²SCAN relaxation, 2 runs (36 atoms): 9 s (30 k-points, 5 steps) and 9 s (20 k-points, 6 steps) on 16 vCPUs (AMD EPYC).", "r²SCAN single point with band energies (36 atoms, 30 k-points, bands at 69 k-points): 22 s on 16 vCPUs (Intel Xeon).", "r²SCAN single point with band energies (36 atoms, 30 k-points, bands at 20 k-points): 36 s on 4 vCPUs (Intel Xeon Platinum 8259CL).", "Together these used 20 vCPU-minutes."]}}